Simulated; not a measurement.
{"formula": "SrAu3Bi3", "space_group": "P6_3/m", "property": "orbital make-up of the electronic states", "method": {"name": "r²SCAN+rVV10, with Löwdin's projections of the states", "program": "our DFT code", "known_error": "In our tests on 61 crystals, our DFT code and VASP agreed within 0.05 eV on a centre and 1 point on a share nine times in ten, but another choice of orbitals often changes a share by 10 to 60% of itself, and typically moves a centre by 0.1 eV, or by 0.3 for an early metal's d and 0.7 for a metal's p."}, "notes": ["Our DFT code projects the states on free atoms' orbitals, made orthogonal by Löwdin's method, and our own script averages over energy, so counts and shares are approximate.", "A shell's centre is the mean energy of the middle 80% of its filled states, over all its element's atoms, and its marks are the means around their 10% and 90% points. Its count includes its share of the bonds, so a formally empty shell has one too.", "Energies are from the Fermi level, and states are counted down to −12 eV, or −17 for Bi 6s and Bi 6p. A shell may have gaps between its marks, so its centre is a mean and needn't be a level. Weight in a distant band can pull a mark far out, and the centre too.", "Densities of states are of both spins, and are converged to about 5%, except beside narrow peaks and in dips. Those at the Fermi level are averaged over about 0.1 eV, so beside a steep edge they take in its tail.", "The rest of the states lies in shells that aren't named, such as most elements' outer s, or in no orbital, as between the atoms. Most metals' empty p shells aren't projected on, so their neighbours' counts and shares take in part of that weight.", "The empty d shell of Sr is projected on for the shares, and not for the counts.", "The d shell of Sr is wide enough to take in part of the neighbours' states, so its weight at the Fermi level can be too high.", "These states are calculated without spin–orbit coupling, which would split Au 5d and Bi 6p."], "values": {"filled_shells": {"Au 5d": {"electrons_per_atom": 9.7, "centre_eV": -4.85, "lower_mark_eV": -5.9, "upper_mark_eV": -3.6}, "Bi 6s": {"electrons_per_atom": 1.9, "centre_eV": -11.03, "lower_mark_eV": -12.4, "upper_mark_eV": -5.0}, "Bi 6p": {"electrons_per_atom": 3.4, "centre_eV": -3.04, "lower_mark_eV": -6.4, "upper_mark_eV": -0.7}}, "states_at_the_fermi_level_per_eV_per_atom": 0.23, "mean_states_per_eV_per_atom_in_ranges_from_the_fermi_level": {"−1.5 to 0 eV": 0.41, "−0.3 to 0 eV": 0.17, "0 to 0.3 eV": 0.42, "0 to 1.5 eV": 0.35}, "shares_at_the_fermi_level_percent": {"Bi 6p": 60, "Sr 4d": 10, "Au 5d": 9, "Bi 6s": 5, "the rest": 16}, "states_at_the_fermi_level_per_eV_per_atom_of_its_element": {"Sr 4d": 0.17, "Au 5d": 0.049, "Bi 6s": 0.025, "Bi 6p": 0.33}}, "structure": {"cell": {"a": 9.49, "c": 4.815}, "sites": [["Sr", "2c", "1/3", "2/3", 0.25], ["Au", "6h", 0.4707, 0.0647, 0.25], ["Bi", "6h", 0.2915, 0.2319, 0.25]], "relaxed_in": "r²SCAN+rVV10", "starting_structure": "a calculated one from the Alexandria database"}, "ground_state": {"method": "r²SCAN+rVV10", "program": "our DFT code", "energy_above_hull_meV_per_atom": 2, "magnetic_order": "none"}, "notes_on_the_results": {"notes": ["Within 1.5 eV of the Fermi level the density of states, per eV and atom and averaged over about 0.1 eV, is highest (0.58) at the lower end of that range. Within 1.5 eV of the Fermi level it is lowest (0.15) at −0.10 eV."]}, "run_times": {"this_property": ["Our DFT code, r²SCAN+rVV10 single point with density of states, 2 runs (14 atoms, 200 k-points, 896-point k-mesh for the density of states): 25 to 52 s each on 16 vCPUs (AMD EPYC).", "Of these, the runs added for the analysis of the shells (methods run: r²SCAN+rVV10) used 14 vCPU-minutes.", "Of these, the runs added for the analysis of the Fermi level (methods run: r²SCAN+rVV10) used 6.7 vCPU-minutes.", "A calculation may also rest on runs that weren't added for it."]}}